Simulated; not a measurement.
{"formula": "YAsO4", "space_group": "I4_1/amd", "property": "point defect", "of": {"defect": "Y vacancy"}, "method": {"name": "r²SCAN supercell at one k-point, searched from several starting structures in PBEsol, corrected for its size, and set against HSE06's band edges", "program": "VASP 6.6.1, with our DFT code for the band edges and the permittivity, and pydefect 0.10.1 for the correction"}, "notes": ["Charges from +3 to −3 were calculated, in a supercell of 48 atoms whose images lie 9.5 Å apart. There, at one mean-value k-point, away from Γ, VASP relaxed 39 defect structures with PBEsol, and then, with r²SCAN, the best at each charge that the defect held. A relaxation stops, often at its first step in the second functional, once it is predicted to gain under 4 meV more in the first or 8 meV in the second, and that gain is counted. One that runs out of steps may have up to 50 meV left. The size correction (after Kumagai and Oba) uses a static permittivity of 8.9 to 10.2 by axis.", "Only the nearest neighbours are listed, so longer bonds may be left out.", "The remaining notes are on the crystal's structure and ground state.", "The gap in r²SCAN is typically 20 to 30% too narrow, by our tests."], "caution": "Some of these results are doubtful; see the notes after them.", "values": {"stable_charges": null, "transition_levels": null, "formation_energy_with_fermi_level_at_valence_band_top_eV": null, "formation_energy_with_fermi_level_in_mid_gap_eV": null}, "structure": {"origin_choice": 2, "cell": {"a": 7.067, "c": 6.297}, "sites": [["Y", "4a", 0, 0.75, 0.125], ["As", "4b", 0, 0.25, 0.375], ["O", "16h", 0, 0.0686, 0.2008]], "relaxed_in": "r²SCAN", "starting_structure": "a calculated one from the Materials Project"}, "ground_state": {"method": "r²SCAN", "program": "our DFT code", "energy_above_hull_meV_per_atom": 0, "magnetic_order": "none"}, "notes_on_the_results": {"notes": ["The band edges are HSE06's, by our DFT code, 6.1 eV apart. Aligned by the mean electrostatic potential, HSE06's valence-band top lies 0.83 eV below r²SCAN's, and its conduction-band bottom 0.43 eV above r²SCAN's, whose gap is 4.85 eV with the supercell's settings. Unless it is said below, a deep level stays put while those edges move, so its depth changes by that edge's shift.", "The defect's levels aren't settled, since at a charge of +3 the whole cell rearranged. Started from the same rearrangement, the perfect supercell gains nothing that matters in PBEsol, so the rearrangement is the defect's own, and reaches too far for this cell.", "The study goes on without counting those runs of the defect, so none of the numbers below is settled. As the Fermi level rises through the gap, the defect's charge goes from +1 to 0, then −2, then −3. (+1/0) lies 1.20 eV above the valence-band top and 4.91 eV below the conduction-band bottom. (0/−2) isn't settled: it comes out 1.73 eV above the valence-band top and 4.38 eV below the conduction-band bottom, but would move towards the trapped hole's level by as much as that one is too deep, divided by its change of charge. The crossing (0/−3) doesn't depend on that, and lies 2.09 eV above the valence-band top. (−2/−3) lies 2.81 eV above the valence-band top and 3.30 eV below the conduction-band bottom: its hole traps itself on a single O (one with 1 As and 1 Y neighbours). That comes from the closed shell's own orbital, counted from the band edge, which avoids the self-interaction that spreads such a carrier. This level moves with that edge, so HSE06's shift is no part of its depth.", "At a charge of −3, its 8 nearest O (at first 2.30 to 2.42 Å away) move by up to 0.3 Å outwards. At a charge of 0, with one unpaired electron and 71% of the atoms' spin on one O, one O atom nearby moves 3.0 Å, into the empty site, and then has 1 O at 1.36 Å. At a charge of +1, one O atom nearby moves 2.8 Å, into the empty site, and then has 2 O at 1.41 to 1.55 Å. At a charge of −2 the defect has the trapped hole. 78% of its orbital is on one O, with 6% on another O nearby. The first O's bond to As, of 1.66 Å, lengthens by 0.09 Å, and its bond to Y, of 2.19 Å, lengthens by 0.23 Å.", "Formation energy, not settled: 3.99 eV with the Fermi level in mid-gap (5.68 eV at the valence-band top and −5.17 eV at the conduction-band bottom), under the conditions of growth that favour the defect most, with a chemical potential, counted from the element at 0 K, of −9.81 eV for Y, in equilibrium with O₂ gas at 1000 K and 1 bar and solid AsO₂ from the Materials Project. Under the conditions that favour it least, it costs 3.76 eV more. Where the energy is below zero, the defect would form until it had moved the Fermi level.", "At a charge of −2 the defect can capture an electron from the conduction-band bottom, which frees 3.30 eV. Its luminescence isn't settled, since its levels aren't, so these numbers are only for information. The atoms then move, by 2.5 amu^½ Å in mass-weighted distance, and give 1.18 eV to phonons, so the emission peaks at 2.12 eV. Of that relaxation, 0.32 eV is the correction for the cell's size, mostly for the ions' polarisation beyond it. The motion and its forces are only those within the cell. By the forces that set off that motion, the phonons' mean energy is 60 meV, and so the Huang–Rhys factor is 20. That makes the band 0.62 eV wide at half its height in the cold, and 0.69 eV at 300 K. The two states' parabolas cross 0.96 eV up, which is the classical barrier to capture without light. Any error in HSE06's gap passes into these energies.", "At a charge of +3, +1 and −1 at least one starting structure didn't settle, or rearranged the whole cell, and is left out. At a charge of −1 or above, the vacancy's holes can bond the anions around it in many ways. So further starting structures brought those anions together, or moved one towards the empty site. The most promising new structures, if any, were also relaxed in r²SCAN, and count where it finds them clearly lower. A still lower one isn't ruled out.", "These further numbers aren't settled. A state at a charge of +3 isn't counted, since the whole cell rearranged. If it is counted, then by r²SCAN's own states, at +3, +2, +1, 0, −1, −2 and −3, without the trapped one, (+3/+1) lies 1.15 eV above the valence-band top."], "on_the_method": {"known_error": "This sort of defect wasn't checked systematically, but donors' levels deeper than 0.1 eV were 0.4 eV from measured ones on average, and anion vacancies' 0.6 eV; formation energies were 0.5 eV off for Schottky and Frenkel pairs, nearly all in halides, and a like calculation of neutral oxygen vacancies was 0.8 eV off."}}, "run_times": {"this_property": ["Our DFT code, r²SCAN single point (12 atoms, 4×4×4 k-mesh): 3 s on 4 vCPUs (Intel Xeon 6975P-C).", "Our DFT code, HSE06 single point with band energies (12 atoms, 32 k-points, bands at 2 k-points): 23 s on 16 vCPUs (AMD EPYC).", "Our DFT code, r²SCAN single point with band energies (12 atoms, 5×5×5 k-mesh, bands at 4 k-points): 7 s on 4 vCPUs (AMD EPYC).", "Our DFT code, r²SCAN DFPT Γ-point phonons, permittivity and Born charges with their ground state (12 atoms, 4×4×4 k-mesh, further k-points of its own for the field's response): 17 s on 16 vCPUs (AMD EPYC).", "pydefect, finite-size charge corrections, 50 runs: 1 to 3 s each on 4 vCPUs, summing to 1.8 min.", "Its runs, timed or not, include those on the perfect crystal, and any on an element, but not those behind its hull of competing phases."]}}